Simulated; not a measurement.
{"formula": "Pd2MnAl", "space_group": "Fm-3m", "property": "plasma frequency and Fermi velocity", "method": {"name": "r²SCAN", "program": "The DFT code and BoltzTraP2 26.3.1", "known_error": "In our tests on 28 metals, its plasma frequencies missed the measured ones by 13% in the median and were mostly too high, most of all in the magnets Fe and FeSn, at 1.7 and 2.6 times the measured."}, "notes": ["BoltzTraP2 interpolated the bands from 120 irreducible k-points. The sums over the Fermi surface are at 300 K, without spin–orbit coupling. The plasma frequency is Drude's, unscreened. All electrons are taken to have one mean free path λ, which isn't calculated. Correlations that make electrons heavier are left out.", "These are the figures of the magnetic order that is given, and can change much with that order.", "The remaining notes are on the crystal's structure and ground state.", "r²SCAN can give a metal moments that are too large, or that the real one lacks, and can choose the wrong order."], "caution": "The crystal's structure or ground state is in some doubt; see the notes after the results.", "structure": {"cell": {"a": 6.151}, "sites": [["Pd", "8c", 0.25, 0.25, 0.25], ["Mn", "4a", 0, 0, 0], ["Al", "4b", 0.5, 0.5, 0.5]], "relaxed_in": "r²SCAN", "starting_structure": "a calculated one from the Materials Project"}, "values": {"plasma_frequency_eV": 7.38, "rms_fermi_velocity_1e5_m_per_s": 8.63, "resistivity_times_mean_free_path_1e-16_ohm_m2": 8.07, "spin_polarisation_of_current_percent": 26}, "ground_state": {"method": "r²SCAN", "program": "dft", "energy_above_hull_meV_per_atom": 17, "magnetic_order": "ferromagnetic", "kind_of_order_is_decided_in_this_method": false}, "notes_on_the_results": {"notes": ["The mean plasma frequency is 5.85 eV for the majority spin and 4.50 eV for the minority spin, which add in squares. In these sums the two spins have 0.17 and 0.24 states per eV and atom, with root-mean-square velocities of 10.7 and 6.82 × 10⁵ m/s. With one relaxation time, the current's spin polarisation is 26%, in favour of the majority spin.", "The remaining notes are on the crystal's structure and ground state.", "The magnetic order is undecided, since the lowest states are too close to rank with confidence."]}, "run_times": {"this_property": ["r²SCAN single point with band energies, 2 runs (4 atoms, 16×16×16 k-mesh, spin-polarised): 23 s (bands at 120 k-points) and 35 s (bands at 56 k-points) on 4 vCPUs.", "r²SCAN single point with band energies (4 atoms, 16×16×16 k-mesh, bands at 320 k-points, spin-polarised): 18 s on 16 vCPUs (AMD EPYC).", "BoltzTraP2, band interpolation and Boltzmann transport, 2 runs (4 atoms, 6 bands): 13 s (120 irreducible k-points) and 14 s (56 irreducible k-points) on 4 vCPUs (AMD EPYC).", "Together these used 10 vCPU-minutes."]}}